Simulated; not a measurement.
{"material": "amorphous Al₂Ba₂O₅ on 4H-SiC", "family": "amorphous insulators on GaN and silicon carbide", "design": {"channel": "4H-SiC", "host": "Al", "guest": "Ba", "share": 0.5, "nitrogen": 0}, "what": "one cell of amorphous Al₂Ba₂O₅", "formula": "Al24Ba24O60", "method": "Quenched from the melt with the learned potential PET-MAD, which also gave the vibrations, and relaxed with its cell in r²SCAN (our DFT code). The gap with vibrations is from one snapshot, so its difference from the gap at rest is noisy. A gap is at Γ. It passes over one filled level for every 20 anions, and up to as many empty ones that are spread over fewer than ten atoms. Our DFT code is version 0.2.0, and VASP is version 6.6.1, in our patched build r10. PET-MAD gives forces in two ways, as the gradient of its energy and by a quicker direct prediction, which needn't agree with it. This cell was quenched with the gradient, and the glasses in the method's own check against measurements with the direct forces. The optical permittivity is from r²SCAN in VASP.", "check_against_measurements": {"summary": "Barriers for holes were compared with 18 photoemission values from three groups, mostly of simple oxides on GaN. A change of insulator within one group's values was 0.63 eV off, against 1.03 eV for predicting no change, but among the metal oxides alone it was hardly better than predicting no change. Barriers for electrons failed the same check (1.6 eV off, no better than no change), and oxynitrides, the interface's own dipole and the other properties are unchecked.", "properties": {"barrier for holes": {"bar": "missed, with an error in a change of 0.63 eV, where 0.5 was allowed and predicting no change gives 1.03", "least_change_taken_as_resolved": "0.65 eV"}}, "failed": {"barrier for electrons": "an error in a change of 1.63 eV, against a bar of 0.50 and 1.60 for predicting no change"}}, "known_limit": "Against 12 measured cases on GaN and SiC, ten of this method's conduction edges were within about 0.8 eV, as often high as low. MgO's was about 3 eV too low, and that of an oxide of Al and Ti 1.5 eV too high. So a change in the barrier for electrons between insulators was no better than predicting none.", "caveats": ["By our own rule, a cell is partly crystallised if its cations' strongest Bragg peak is over half a perfect crystal's. Glassy ones have 0.15 to 0.4 of it, and some lie between.", "The hybrid's gaps of these glasses can miss those of real films by about 2 eV either way. Silica's is 9.9 eV against a measured 8.9 (Afanas'ev and Stesmans, 2000), and MgO's barriers on GaN are 2.3 eV for holes and 0.1 for electrons, against a measured 1.2 and 2.8 (Supardan and colleagues, 2019)."], "quench_ps": 13.8, "partly_crystallised": false, "density_g_cm3": 4.15, "optical_permittivity_zz": 2.899, "gap_ev": {"r2scan": 3.301, "hse06": 4.23, "dielectric_dependent_pbe0": 5.755, "dielectric_dependent_pbe0_with_vibrations": 5.449}, "cations": {"Al": {"anions_around": 4.042, "median_bond_angstrom": 1.766}, "Ba": {"anions_around": 5.542, "median_bond_angstrom": 2.726}}, "largest_force_left_ev_angstrom": 0.043, "structure_from_learned_potential": {"lattice_angstrom": [[12.544, 0.0, 0.0], [0.0, 12.544, 0.0], [0.0, 0.0, 12.544]], "sites_fractional": [["Al", 0.8907, 0.3967, 0.4317], ["O", 0.5598, 0.2892, 0.5422], ["O", 0.2412, 0.0094, 0.0554], ["Al", 0.8585, 0.3715, 0.8476], ["Ba", 0.5754, 0.9135, 0.3202], ["O", 0.1159, 0.798, 0.3044], ["O", 0.3556, 0.4657, 0.8728], ["Ba", 0.4451, 0.0712, 0.9861], ["O", 0.8246, 0.307, 0.5057], ["O", 0.3498, 0.3446, 0.6667], ["O", 0.0841, 0.6115, 0.8998], ["O", 0.0607, 0.8101, 0.7802], ["O", 0.2774, 0.2238, 0.9643], ["O", 0.5967, 0.0641, 0.4592], ["Ba", 0.7091, 0.4325, 0.6249], ["Al", 0.8132, 0.8257, 0.5291], ["Ba", 0.6004, 0.631, 0.1705], ["O", 0.7958, 0.4142, 0.9658], ["Al", 0.2165, 0.5597, 0.4309], ["Al", 0.2237, 0.3587, 0.6004], ["O", 0.6161, 0.0108, 0.0894], ["Al", 0.2232, 0.9408, 0.9338], ["Al", 0.0822, 0.7505, 0.9082], ["Ba", 0.2647, 0.6846, 0.1823], ["Ba", 0.0335, 0.589, 0.6797], ["Ba", 0.1481, 0.4121, 0.8957], ["O", 0.5317, 0.3918, 0.7324], ["Ba", 0.7181, 0.0975, 0.7743], ["O", 0.9371, 0.6783, 0.3698], ["O", 0.7048, 0.7958, 0.4489], ["O", 0.3363, 0.6111, 0.3835], ["O", 0.4931, 0.2199, 0.3308], ["Al", 0.2715, 0.1358, 0.5051], ["Al", 0.7061, 0.905, 0.0738], ["O", 0.3841, 0.8239, 0.3077], ["Ba", 0.237, 0.9671, 0.2729], ["O", 0.86, 0.7018, 0.5778], ["O", 0.0163, 0.9997, 0.6664], ["O", 0.2674, 0.1629, 0.3681], ["Ba", 0.1298, 0.3351, 0.2947], ["Al", 0.0256, 0.9466, 0.7941], ["O", 0.8408, 0.9552, 0.0809], ["Al", 0.4138, 0.725, 0.4029], ["Al", 0.6705, 0.141, 0.0923], ["Ba", 0.7979, 0.4102, 0.1681], ["Ba", 0.1142, 0.8638, 0.5409], ["O", 0.1183, 0.0141, 0.8728], ["Al", 0.3575, 0.2216, 0.2792], ["O", 0.6804, 0.818, 0.1769], ["O", 0.874, 0.4894, 0.7697], ["Ba", 0.886, 0.774, 0.2033], ["Al", 0.648, 0.6672, 0.4607], ["Al", 0.8892, 0.9898, 0.6111], ["O", 0.4039, 0.1613, 0.5514], ["Al", 0.8687, 0.613, 0.4692], ["O", 0.1354, 0.6582, 0.4932], ["O", 0.1383, 0.5629, 0.3094], ["O", 0.4202, 0.7669, 0.5362], ["O", 0.7423, 0.166, 0.9788], ["O", 0.7867, 0.898, 0.6513], ["O", 0.9769, 0.2973, 0.867], ["O", 0.1145, 0.1994, 0.132], ["O", 0.9396, 0.4987, 0.5074], ["O", 0.3965, 0.5807, 0.6851], ["O", 0.4977, 0.1686, 0.7597], ["O", 0.3334, 0.9642, 0.8482], ["O", 0.9668, 0.7914, 0.9822], ["O", 0.9041, 0.9249, 0.485], ["O", 0.4149, 0.6064, 0.0741], ["Ba", 0.9576, 0.1395, 0.0016], ["Ba", 0.2593, 0.1495, 0.7771], ["O", 0.588, 0.4064, 0.2289], ["Ba", 0.4304, 0.9509, 0.6451], ["Ba", 0.3658, 0.679, 0.8862], ["Ba", 0.7039, 0.7493, 0.7516], ["O", 0.1852, 0.2245, 0.573], ["O", 0.9307, 0.3591, 0.3098], ["Ba", 0.6198, 0.3281, 0.9062], ["Ba", 0.7871, 0.1323, 0.4152], ["O", 0.2545, 0.0006, 0.5308], ["O", 0.2018, 0.8035, 0.9617], ["O", 0.803, 0.603, 0.1316], ["O", 0.5417, 0.6692, 0.3696], ["O", 0.3347, 0.3566, 0.257], ["O", 0.6013, 0.6355, 0.59], ["O", 0.7421, 0.5651, 0.4315], ["Al", 0.519, 0.1759, 0.4691], ["Al", 0.0744, 0.6788, 0.3634], ["O", 0.7358, 0.8382, 0.9476], ["O", 0.5531, 0.2306, 0.0897], ["Ba", 0.8664, 0.6068, 0.9477], ["O", 0.7693, 0.2925, 0.7718], ["Al", 0.4057, 0.455, 0.744], ["O", 0.3447, 0.1455, 0.1656], ["Al", 0.5817, 0.2684, 0.2251], ["Al", 0.4762, 0.6842, 0.6369], ["Ba", 0.4621, 0.4456, 0.4024], ["Al", 0.232, 0.1524, 0.077], ["O", 0.702, 0.1918, 0.2224], ["O", 0.8343, 0.1133, 0.6116], ["O", 0.5067, 0.7716, 0.7431], ["O", 0.9025, 0.9758, 0.8568], ["Al", 0.8697, 0.8894, 0.9592], ["Ba", 0.3998, 0.401, 0.0685], ["O", 0.1339, 0.4053, 0.6948], ["Ba", 0.9732, 0.2536, 0.6581], ["Al", 0.4796, 0.2707, 0.6619], ["O", 0.2367, 0.4336, 0.4832]]}, "structure_after_r2scan": {"lattice_angstrom": [[12.857, 0.398, -0.07], [0.398, 12.263, 0.206], [-0.07, 0.206, 12.461]], "sites_fractional": [["Al", 0.8552, 0.4528, 0.4181], ["O", 0.552, 0.2749, 0.5471], ["O", 0.2349, 0.0108, 0.0614], ["Al", 0.8902, 0.3516, 0.844], ["Ba", 0.5743, 0.9273, 0.3075], ["O", 0.1326, 0.8199, 0.3173], ["O", 0.3526, 0.4702, 0.8622], ["Ba", 0.4314, 0.0847, 0.9479], ["O", 0.7863, 0.3485, 0.4688], ["O", 0.3559, 0.3342, 0.6683], ["O", 0.0954, 0.5962, 0.9309], ["O", 0.0538, 0.7919, 0.8029], ["O", 0.2593, 0.2142, 0.9436], ["O", 0.6012, 0.0598, 0.4575], ["Ba", 0.6775, 0.4204, 0.6249], ["Al", 0.8134, 0.8535, 0.5276], ["Ba", 0.5828, 0.6173, 0.1702], ["O", 0.8677, 0.3689, 0.9814], ["Al", 0.2304, 0.5719, 0.4318], ["Al", 0.2337, 0.3634, 0.5999], ["O", 0.604, 0.0021, 0.0625], ["Al", 0.2129, 0.9341, 0.9475], ["Al", 0.0832, 0.7374, 0.9355], ["Ba", 0.2709, 0.6984, 0.1804], ["Ba", 0.0449, 0.6025, 0.6897], ["Ba", 0.1483, 0.3967, 0.8906], ["O", 0.5313, 0.3437, 0.7596], ["Ba", 0.7196, 0.1117, 0.7744], ["O", 0.9533, 0.7052, 0.3798], ["O", 0.7163, 0.8084, 0.4432], ["O", 0.3467, 0.6204, 0.3843], ["O", 0.4813, 0.2139, 0.3255], ["Al", 0.2684, 0.1409, 0.5027], ["Al", 0.6946, 0.8894, 0.0682], ["O", 0.3976, 0.8314, 0.3073], ["Ba", 0.2436, 0.9766, 0.2709], ["O", 0.8719, 0.7284, 0.5853], ["O", 0.0118, 0.992, 0.6804], ["O", 0.2631, 0.1676, 0.3636], ["Ba", 0.1215, 0.3618, 0.2955], ["Al", 0.0108, 0.9303, 0.8085], ["O", 0.8222, 0.9374, 0.092], ["Al", 0.4281, 0.7276, 0.405], ["Al", 0.6567, 0.1288, 0.0817], ["Ba", 0.7977, 0.3712, 0.1729], ["Ba", 0.1077, 0.8784, 0.5321], ["O", 0.0944, 0.9958, 0.8938], ["Al", 0.3467, 0.2294, 0.2735], ["O", 0.6643, 0.8034, 0.1738], ["O", 0.9177, 0.4785, 0.7841], ["Ba", 0.8511, 0.7276, 0.2062], ["Al", 0.6657, 0.6776, 0.4572], ["Al", 0.8908, 0.0125, 0.6151], ["O", 0.3998, 0.1532, 0.5437], ["Al", 0.8899, 0.6389, 0.4813], ["O", 0.1455, 0.6666, 0.4984], ["O", 0.1496, 0.5814, 0.3105], ["O", 0.4363, 0.7614, 0.54], ["O", 0.7367, 0.1711, 0.9811], ["O", 0.7834, 0.928, 0.6473], ["O", 0.9973, 0.2546, 0.8281], ["O", 0.1102, 0.2174, 0.1228], ["O", 0.9382, 0.5063, 0.5185], ["O", 0.4506, 0.5503, 0.6697], ["O", 0.5028, 0.1207, 0.7458], ["O", 0.3085, 0.9537, 0.8489], ["O", 0.9659, 0.7743, 0.0064], ["O", 0.9008, 0.9529, 0.4857], ["O", 0.4103, 0.6039, 0.065], ["Ba", 0.954, 0.1386, 0.0038], ["Ba", 0.1786, 0.1299, 0.763], ["O", 0.5815, 0.395, 0.2263], ["Ba", 0.4205, 0.9468, 0.6575], ["Ba", 0.3632, 0.6791, 0.8785], ["Ba", 0.7149, 0.7649, 0.7523], ["O", 0.1833, 0.2378, 0.5639], ["O", 0.9259, 0.4181, 0.3066], ["Ba", 0.6532, 0.3575, 0.9304], ["Ba", 0.7704, 0.1485, 0.4216], ["O", 0.2427, 0.0099, 0.5464], ["O", 0.1983, 0.7942, 0.9833], ["O", 0.7668, 0.5633, 0.1144], ["O", 0.5554, 0.6649, 0.3765], ["O", 0.3245, 0.3697, 0.2544], ["O", 0.6338, 0.642, 0.5907], ["O", 0.775, 0.5875, 0.417], ["Al", 0.5124, 0.1674, 0.4667], ["Al", 0.0864, 0.6992, 0.3661], ["O", 0.7416, 0.8163, 0.9525], ["O", 0.5449, 0.2311, 0.0777], ["Ba", 0.888, 0.5801, 0.9594], ["O", 0.7744, 0.3158, 0.7803], ["Al", 0.4177, 0.4357, 0.7463], ["O", 0.337, 0.1633, 0.1544], ["Al", 0.5688, 0.2564, 0.2176], ["Al", 0.5037, 0.6748, 0.6375], ["Ba", 0.4586, 0.4381, 0.3996], ["Al", 0.2244, 0.1584, 0.0696], ["O", 0.682, 0.1641, 0.2185], ["O", 0.8463, 0.1463, 0.6124], ["O", 0.5177, 0.7556, 0.7503], ["O", 0.8887, 0.9612, 0.866], ["Al", 0.8655, 0.8743, 0.9745], ["Ba", 0.3883, 0.398, 0.059], ["O", 0.1439, 0.416, 0.6892], ["Ba", 0.9709, 0.3072, 0.6196], ["Al", 0.4748, 0.2418, 0.6672], ["O", 0.2536, 0.4404, 0.4824]]}, "run_times": ["r²SCAN and HSE06 on the channel's crystal in our DFT code (8 atoms): 8 s on 16 vCPUs (Intel Xeon).", "melt and quench of the insulator on the channel with PET-MAD, 10 runs (279 atoms): 1,095 to 4,038 s each on 16 vCPUs (AMD EPYC, Intel Xeon).", "r²SCAN relaxation of the stack in our DFT code, 10 runs (375 atoms): 244 to 581 s each on 16 vCPUs (AMD EPYC, Intel Xeon).", "melt, quench and vibrations of the glass with PET-MAD, on its energy's gradient, 6 runs (108 atoms): 2,000 to 3,455 s each on 4 vCPUs (AMD EPYC, Intel Xeon).", "r²SCAN relaxation of the glass in our DFT code, 6 runs (108 atoms): 243 to 555 s each on 16 vCPUs (AMD EPYC, Intel Xeon).", "levels of the glass in our DFT code, once with HSE06 and twice with dielectric-dependent PBE0, 6 runs (108 atoms): 201 to 757 s each on 16 vCPUs (AMD EPYC, Intel Xeon)."]}